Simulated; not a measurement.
{"formula": "NaYbGeO4", "space_group": "Pnma", "property": "Bader charges", "method": {"name": "r²SCAN, with Bader's analysis of the density", "program": "our DFT code", "known_error": "In our tests on over 100 crystals, our DFT code's and VASP's mean charges of an element differed by 0.01 e in the median, and by about 0.3 e at most, in perchlorates, where our DFT code's match a calculation with all the electrons."}, "notes": ["A Bader charge is not an oxidation state: in a salt it's usually smaller, and in an alloy it also counts how the atoms share the space.", "Our own script averages the atoms' charges, and gives any maximum of the density on a bond between two like atoms of a non-metal or metalloid to those atoms.", "The values leave out spin–orbit coupling.", "The remaining notes are on the crystal's structure and ground state.", "r²SCAN binds trivalent Yb too weakly, by about 0.6 eV for each Yb atom beyond its usual error, and divalent YbCl₂ by 0.4, in our tests against measurement. It also puts Yb's filled 4f levels too high, which narrows the gap of a compound of divalent Yb or closes it.", "Beside the open 4f shell of trivalent Ce, Eu or Yb, the gap in r²SCAN usually opens at the 4f levels, and was 4 to 8 times too narrow in our tests on five oxides.", "With spin–orbit coupling a gap in r²SCAN is usually too narrow, so it needn't be nearer the real one than the gap without.", "r²SCAN can choose the wrong magnetic order, or give one to a crystal that really has none."], "caution": "The crystal's structure or ground state is in some doubt; see the notes after the results.", "structure": {"cell": {"a": 11.28, "b": 6.374, "c": 5.22}, "sites": [["Na", "4a", 0, 0, 0], ["Yb", "4c", 0.2233, 0.25, 0.4984], ["Ge", "4c", 0.4031, 0.25, 0.054], ["O", "4c", 0.0477, 0.25, 0.327], ["O", "4c", 0.3903, 0.25, 0.7242], ["O", "8d", 0.1736, 0.5404, 0.7095]], "relaxed_in": "r²SCAN", "starting_structure": "a calculated one from the Materials Project"}, "values": {"mean_charges_e": {"Na": 0.88, "Yb": 2.22, "Ge": 2.41, "O": -1.38}, "mean_basin_volumes_Å3": {"Na": 8.2, "Yb": 12.8, "Ge": 8.0, "O": 16.2}}, "ground_state": {"method": "r²SCAN", "program": "our DFT code", "energy_above_hull_meV_per_atom": 0, "magnetic_order": "ferromagnetic", "kind_of_order_is_decided_in_this_method": false}, "notes_on_the_results": {"notes": ["The remaining notes are on the crystal's structure and ground state.", "The magnetic order is undecided, since the lowest states are too close to rank with confidence.", "The ground state's band edges weren't searched for again with spin–orbit coupling, so its gap with that may be too wide."]}, "run_times": {"this_property": ["Our DFT code, r²SCAN single point with Bader charges (28 atoms, 144 k-points, spin-polarised): 2.3 min on 16 vCPUs (AMD EPYC)."]}}